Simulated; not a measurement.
{"formula": "CaSn2S3", "space_group": "I4/mmm", "property": "large polarons", "method": {"name": "r²SCAN, by Fröhlich's model and Feynman's solution of it, from the band masses, the Born charges and the vibrations at Γ", "program": "dft", "known_error": "In our tests on six simple semiconductors and halides, the electrons' coupling lay within 20% of the value that follows from measurements in five (listed by Devreese, arXiv:cond-mat/0004497) and was half of it in CuCl (whose measured phonon we took from memory), and holes, edges of d or f bands and compounds of Pb, Bi or Po weren't tested."}, "notes": ["The values leave out spin–orbit coupling."], "caution": "Some of these results are doubtful; see the notes after them.", "structure": {"cell": {"a": 4.086, "c": 17.423}, "sites": [["Ca", "2a", 0, 0, 0], ["Sn", "4e", 0, 0, 0.3358], ["S", "2b", 0, 0, 0.5], ["S", "4e", 0, 0, 0.1625]], "relaxed_in": "r²SCAN", "starting_structure": "a calculated one from the Alexandria database"}, "values": {"electron_frohlich_coupling": null, "electron_polaron_binding_meV": null, "electron_polaron_mass_m_e": null, "hole_frohlich_coupling": null, "hole_polaron_binding_meV": null, "hole_polaron_mass_m_e": null, "mean_longitudinal_polar_phonon_meV": null}, "ground_state": {"method": "r²SCAN", "program": "dft", "energy_above_hull_meV_per_atom": 75, "magnetic_order": "none"}, "notes_on_the_results": {"notes": ["A vibration at Γ is imaginary, at 85i cm⁻¹, so the crystal would distort. That vibration's kinetic energy is 80% S and 20% Sn. The model can't be solved with that vibration. ε∞, which doesn't depend on the vibrations, is 18.10.", "The remaining notes are on the crystal's structure and ground state.", "In r²SCAN, a gap as narrow as this crystal's is often half the real one, or less."]}, "run_times": {"this_property": ["r²SCAN DFPT Γ-point phonons, permittivity and Born charges with their ground state (6 atoms, 243 k-points, 1,125-point k-mesh for the density and further k-points of its own for the field's response): 48 s on 16 vCPUs (Intel Xeon).", "r²SCAN single point with band energies, 3 runs (6 atoms, 144 k-points): from 8 s (bands at 1 k-point) to 26 s (bands at 197 k-points) on 4 vCPUs (Intel Xeon), summing to 52 s.", "Together these used 16 vCPU-minutes."]}}